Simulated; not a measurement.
{"conductor": "Au (fcc)", "boundary": "Σ3 (110) twist boundary", "disorientation_deg": 60.0, "series": ["The resistance of grain boundaries in Au (fcc): twist on (110)", "The resistance of the Σ3 (110) twist boundary in cubic conductors"], "method": "Landauer transmission at zero bias between two semi-infinite perfect crystals, from plane-wave PAW DFT in our DFT code, in r²SCAN, PBEsol, LAK (the meta-GGA of Lebeda, Aschebrock and Kümmel) and PBEsol+SOC (with spin–orbit coupling), all on one structure. The junction's potential comes from a slab of 206 atoms, with about 15 Å or more of each crystal, k-points that span 38 Å or more, a Gaussian smearing of 0.1 eV and no search for lower electronic states. Each crystal's potential comes from a bulk run of its own. The plane waves fade out smoothly around 420 eV in r²SCAN, 330 eV in PBEsol, 570 eV in LAK and 330 eV in PBEsol+SOC. The conductance per area, G, is averaged over the electrons' energies at 300 K, with the atoms at rest, and is summed over 620 inequivalent k-points in r²SCAN, which the program refined. With G₁ and G₂ the perfect crystals' ballistic conductances, the specific resistance is 1/G − (1/G₁ + 1/G₂)/2, a formula that takes the arriving electrons' directions to be randomised. 1 fΩ m² is 10⁻¹⁵ Ω m². In r²SCAN, PBEsol, LAK and PBEsol+SOC we left out the program's second self-consistent run, at 300 K and on refined k-points.", "structure_found_by": "The clean boundary is flat, ordered and at 0 K. 4,033 trials on interatomic potentials, ranked by the learned potential PET-MAD, proposed its forms. r²SCAN relaxed the best in a periodic bicrystal, whose boundaries are about 15 Å apart, and this is the lowest that ended soundly, or the simplest that ties with it. It was then set between two perfect crystals at r²SCAN's lattice, which were held at the offset of that bicrystal's grains, and r²SCAN relaxed the 21 Å between them again, in a slab with about 7 Å or more of each.", "tests": "On 15 ordered grain boundaries in 11 conductors, 25 Å of each crystal in the slab changed the resistance by at most 0.5%. Relaxing a region about 10 Å thicker around each of those boundaries changed its resistance by at most 2%. As a second code, SIESTA with TBtrans repeated 200 of our smaller ordered boundaries in PBEsol, on the same structures and by the same formula. Of those, 95 had a guest, and 183 were drawn at random. It gave no result on 2 more. Our DFT code's whole resistance differed from SIESTA's by a median 1.3%, and by at most 20%.", "lab_check": "This method missed its lab check. As a share of what measured polycrystals show for each boundary crossed, which is itself uncertain by up to twofold, the median resistance of clean coincidence boundaries was about 90% in Al, 20% in Cu and 20% in Ni. Against less certain measurements it was about 50% in Au and 80% in Mo. Aluminium's coherent twin resisted 9 times as much as in its one measurement, in each of two programs. Earlier studies by this method missed too, as real boundaries in bulk metals resisted more than the calculated ones.", "results": {"r²SCAN": {"specific_resistance_fOhm_m2": 0.286, "conductance_per_fOhm_m2": 0.7176, "perfect_crystal's_ballistic_conductance_per_fOhm_m2": 0.903, "percent_of_channels_reflected": 20.5, "percent_that_must_reflect_for_want_of_a_channel_at_the_same_wavevector_of_this_cell": 3.0, "program's_estimate_of_the_k_sum's_error_in_the_conductance_percent": 0.5}, "PBEsol": {"specific_resistance_fOhm_m2": 0.314, "conductance_per_fOhm_m2": 0.7017, "perfect_crystal's_ballistic_conductance_per_fOhm_m2": 0.9, "percent_of_channels_reflected": 22.0, "percent_that_must_reflect_for_want_of_a_channel_at_the_same_wavevector_of_this_cell": 3.0, "program's_estimate_of_the_k_sum's_error_in_the_conductance_percent": 0.6}, "LAK": {"specific_resistance_fOhm_m2": 0.261, "conductance_per_fOhm_m2": 0.7318, "perfect_crystal's_ballistic_conductance_per_fOhm_m2": 0.905, "percent_of_channels_reflected": 19.1, "percent_that_must_reflect_for_want_of_a_channel_at_the_same_wavevector_of_this_cell": 2.0, "program's_estimate_of_the_k_sum's_error_in_the_conductance_percent": 0.4}, "PBEsol+SOC": {"specific_resistance_fOhm_m2": 0.349, "conductance_per_fOhm_m2": 0.6838, "perfect_crystal's_ballistic_conductance_per_fOhm_m2": 0.898, "percent_of_channels_reflected": 23.8, "percent_that_must_reflect_for_want_of_a_channel_at_the_same_wavevector_of_this_cell": 3.0, "program's_estimate_of_the_k_sum's_error_in_the_conductance_percent": 0.6}}, "range_across_methods_as_percent_of_their_mean": 29.0, "resistivity_that_one_such_boundary_across_a_line_every_10_nm_would_add_uOhm_cm": {"r²SCAN": 2.86, "PBEsol": 3.14, "LAK": 2.61, "PBEsol+SOC": 3.49}, "copper_calculated_likewise": {"boundary": "Σ3 (110) twist boundary", "specific_resistance_fOhm_m2": {"r²SCAN": 0.117, "PBEsol": 0.118, "LAK": 0.121}, "this_boundary's_over_that": {"r²SCAN": 2.4, "PBEsol": 2.7, "LAK": 2.2}}, "the_boundary": {"about": "In r²SCAN, for the clean boundary in the periodic bicrystal. A bond joins atoms within 3.52 Å. An atom is disturbed if its neighbours lie, as a root mean square, over a tenth of the shortest bond from their places in either grain.", "lattice_constants_A": [4.124, 4.124, 4.124], "energy_J_m2": 0.292, "excess_volume_A3_per_A2": 0.34, "repeat's_area_A2": 72.2, "the_boundary's_plane_is": "no mirror or glide plane", "disturbed_atoms_per_nm2": 33.3, "net_bonds_missing_per_nm2": 22.2, "shortest_distances_A": {"bicrystal": {"Au–Au": 2.74}, "bulk": {"Au–Au": 2.92}}}, "its_electrons": {"method": "r²SCAN", "percent_reflected_at_0.15_eV_below_the_Fermi_level_at_it_and_0.15_eV_above": [20, 21, 21], "least_and_most_Bader_charge_e": {"between_the_crystals": {"Au": [-0.01, 0.01]}, "in_the_lower_crystal": {"Au": 0.0}}}, "structure": {"repeat_in_the_plane_A": [[10.1029, 0.0, 0.0], [0.0, 7.1438, 0.0]], "lower_crystal": {"fills_the_heights_below_A": 4.057, "vectors_A": [[-1.6838, -2.3813, 0.0], [3.3676, -2.3813, 0.0], [-0.8419, 2.3813, 1.4582]], "atoms_A": [["Au", 5.893, 1.191, 7.703]]}, "atoms_between_A": [["Au", 7.576, 3.57, 4.781], ["Au", 0.842, 1.188, 4.783], ["Au", 4.207, 5.952, 4.783], ["Au", 5.888, 1.192, 4.782], ["Au", 9.264, 5.948, 4.782], ["Au", 2.525, 3.57, 4.785], ["Au", 6.735, 5.951, 6.236], ["Au", 0.004, 3.562, 6.251], ["Au", 3.36, 1.19, 6.25], ["Au", 5.042, 3.573, 6.252], ["Au", 8.414, 1.184, 6.235], ["Au", 1.685, 5.945, 6.25], ["Au", 7.573, 3.565, 7.696], ["Au", 5.875, 1.197, 7.697], ["Au", 0.839, 1.18, 7.699], ["Au", 9.27, 5.932, 7.697], ["Au", 4.203, 5.949, 7.699], ["Au", 2.521, 3.565, 7.724], ["Au", 8.408, 1.177, 9.126], ["Au", 6.734, 5.948, 9.126], ["Au", 3.354, 1.198, 9.175], ["Au", 5.045, 3.576, 9.192], ["Au", -0.005, 3.549, 9.192], ["Au", 1.684, 5.927, 9.175], ["Au", 0.842, 1.181, 10.588], ["Au", 4.193, 5.94, 10.588], ["Au", 5.877, 1.216, 10.602], ["Au", 9.261, 5.903, 10.602], ["Au", 7.57, 3.559, 10.653], ["Au", 2.519, 3.56, 10.691], ["Au", 8.417, 1.19, 11.983], ["Au", 6.718, 5.924, 11.983], ["Au", 3.388, 1.217, 12.081], ["Au", 1.644, 5.898, 12.081], ["Au", 5.11, 3.531, 12.214], ["Au", 10.027, 3.582, 12.214], ["Au", 0.824, 1.186, 13.438], ["Au", 4.205, 5.924, 13.437], ["Au", 6.005, 1.102, 13.486], ["Au", 9.127, 6.008, 13.487], ["Au", 2.515, 3.555, 13.697], ["Au", 6.633, 4.654, 14.439], ["Au", 8.497, 2.461, 14.437], ["Au", 3.445, 1.078, 14.917], ["Au", 1.581, 6.029, 14.917], ["Au", 7.565, 7.128, 15.657], ["Au", 4.073, 4.674, 15.869], ["Au", 0.951, 2.437, 15.868], ["Au", 9.253, 4.759, 15.919], ["Au", 5.872, 2.352, 15.917], ["Au", 4.971, 7.101, 17.141], ["Au", 0.054, 0.008, 17.14], ["Au", 6.69, 4.784, 17.275], ["Au", 8.435, 2.322, 17.274], ["Au", 1.661, 4.758, 17.372], ["Au", 3.361, 2.349, 17.371], ["Au", 7.564, 7.123, 18.664], ["Au", 2.512, 7.123, 18.703], ["Au", 4.203, 4.779, 18.753], ["Au", 0.819, 2.323, 18.753], ["Au", 9.238, 4.742, 18.768], ["Au", 5.886, 2.357, 18.767], ["Au", -0.015, 7.107, 20.163], ["Au", 5.038, 7.133, 20.163], ["Au", 6.727, 4.755, 20.18], ["Au", 8.397, 2.34, 20.18], ["Au", 1.674, 4.734, 20.23], ["Au", 3.348, 2.361, 20.23], ["Au", 7.562, 7.116, 21.631], ["Au", 9.244, 4.732, 21.656], ["Au", 5.88, 2.357, 21.656], ["Au", 4.208, 4.749, 21.658], ["Au", 0.813, 2.34, 21.658], ["Au", 2.511, 7.116, 21.66], ["Au", 10.081, 7.108, 23.104], ["Au", 3.349, 2.353, 23.12], ["Au", 6.724, 4.735, 23.105], ["Au", 1.671, 4.729, 23.12], ["Au", 5.043, 7.119, 23.104], ["Au", 8.399, 2.347, 23.105], ["Au", 7.561, 7.11, 24.57], ["Au", 0.822, 2.344, 24.574], ["Au", 4.198, 4.732, 24.573], ["Au", 9.244, 4.728, 24.573], ["Au", 2.51, 7.11, 24.575], ["Au", 5.878, 2.348, 24.573]], "upper_crystal": {"fills_the_heights_above_A": 25.298, "vectors_A": [[1.6838, -2.3813, 0.0], [3.3676, 2.3813, 0.0], [-2.5257, 0.0, 1.4582]], "atoms_A": [["Au", 2.509, 7.107, 21.653]]}}, "run_times": ["r²SCAN relaxation between two leads, in our DFT code (146 atoms): 268 s on 32 vCPUs (AMD EPYC).", "r²SCAN transmission in our DFT code (206 atoms): 4,136 s on 32 vCPUs (AMD EPYC).", "PBEsol transmission in our DFT code (206 atoms): 4,578 s on 32 vCPUs (Intel Xeon).", "LAK transmission in our DFT code (206 atoms): 27,898 s on 32 vCPUs (Intel Xeon).", "PBEsol+SOC transmission in our DFT code (206 atoms): 1,844 s on one H100."]}